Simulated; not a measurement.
{"formula": "CoN2F2", "space_group": "P-3m1", "property": "band gap", "method": {"name": "HSE06, without phonons or spin–orbit coupling", "program": "dft", "known_error": "In our tests on 44 magnetic insulators of 3d metals, HSE06 missed the measured gap, mostly an edge of absorption, by 0.7 eV on average, and was usually too wide."}, "notes": ["Whether the gap is direct is judged in the zone of the magnetic cell, which is 4 times as large as the crystal's primitive cell and folds its bands.", "Excitations within a partly filled d shell can absorb light far below this gap.", "The remaining notes are on the crystal's structure and ground state.", "r²SCAN+rVV10 can choose the wrong magnetic order, or give one to a crystal that really has none."], "structure": {"cell": {"a": 3.197, "c": 7.674}, "sites": [["Co", "1a", 0, 0, 0], ["N", "2c", 0, 0, 0.4288], ["F", "2d", "1/3", "2/3", 0.1176]], "relaxed_in": "r²SCAN+rVV10", "starting_structure": "a calculated one from the Alexandria database"}, "values": {"band_gap_eV": 5.2, "gap_type": "direct", "least_direct_gap_eV": 5.2}, "ground_state": {"method": "r²SCAN+rVV10", "program": "dft", "energy_above_hull_meV_per_atom": 69, "band_gap_eV": 2.02, "magnetic_order": "antiferromagnetic"}, "notes_on_the_results": {"notes": ["The remaining notes are on the crystal's structure and ground state.", "The crystal's relaxation began in space group C2/m with 5 atoms in the primitive cell, and ended within 0.03 Å of the higher symmetry of space group P-3m1."]}, "run_times": {"this_property": ["HSE06 single point with band energies (20 atoms, 36 k-points, bands at 7 k-points, spin-polarised): 76 s on 16 vCPUs (AMD EPYC)."]}}